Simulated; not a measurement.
{"formula": "C10H24Cl4CuN4S2", "space_group": "P-1", "property": "relaxed structure and formation energy", "method": {"name": "r²SCAN+rVV10", "program": "dft", "known_error": "On molecular and organic crystals with hydrogen in our tests, none with a Hubbard U, it put 14 formation energies 0.1 eV per atom below their measured enthalpies, and made volumes 5% too small, on average. Its competing phases and elements may have used any of our builds. Put on one zero, their energies agreed within 0.13 meV per atom in nine of ten, but about one magnetic run in fifty ended in another state."}, "notes": ["The hull is built from a list of measured and predicted phases of these elements, in the same method. Most of those were relaxed by a learned potential and then loosely by DFT, which in a few left the potential's cell as it was.", "In our tests the cohesive energies of 22 transition metals missed by 0.4 eV per atom on average, and a compound carries its elements' errors in proportion.", "The formation energy leaves out zero-point energy, which matters with so much hydrogen, and in our tests those of compounds rich in N–H bonds lay 0.06 to 0.19 eV per atom below their measured enthalpies.", "The cohesive energy is relative to free atoms, and not to free molecules.", "An organic compound can lie far above the hull and still keep, since its bonds change only over high barriers.", "The groups are judged by their atoms' distances, and leave out bonds to metals.", "A label such as N1 counts that element's sites, in the structure's order.", "Our list of phases has no other structure of this formula, so none was compared.", "r²SCAN binds monovalent Cu in halides too weakly against divalent Cu and the metal, by 0.3 to 0.5 eV for each Cu atom in our tests against measurement. So it makes the real CuCl, CuBr and CuI unstable, and halides with less Cu too stable.", "Its gap is called direct or indirect in the zone of the magnetic cell, which is twice as large as the crystal's primitive cell and folds its bands.", "Without a U, the gap in r²SCAN+rVV10 of a compound with moments on an open d shell can be several times too narrow.", "r²SCAN+rVV10 can choose the wrong magnetic order, or give one to a crystal that really has none."], "values": {"formation_energy_eV_per_atom": -0.304, "energy_above_hull_meV_per_atom": 144, "cohesive_energy_eV_per_atom": 4.03, "band_gap_eV": 1.37, "gap_is_direct": false, "least_direct_gap_eV": 1.39, "density_g_per_cm3": 1.71, "volume_Å3_per_atom": 10.15, "magnetic_order": "antiferromagnetic", "kind_of_order_is_decided_in_this_method": true, "net_moment_μB_per_formula_unit": 0.0, "covalent_groups_of_non_metals_per_formula_unit": {"C10H24N4S2": 1}, "dimensions_of_bonding": 0, "is_polar": false, "nearest_neighbours_Å": {"N–H": 1.01, "H–C": 1.09, "N–C": 1.32, "C–S": 1.73, "Cu–Cl": 2.26, "H–Cl": 2.28}, "neighbours": {"N1 and N2": "2 H at 1.01 to 1.02 Å (116 to 118° apart) and 1 C at 1.32 Å", "H1 and H11": "1 N at 1.02 Å, facing 1 Cl at 2.28 to 2.30 Å (N–H···Cl 156 to 164°)", "H2": "1 N at 1.01 Å, facing 1 Cl at 2.77 Å (N–H···Cl 122°)", "H3, H4, H5, H6, H7, H9, H10 and H12": "1 C at 1.09 to 1.10 Å", "H8": "1 N at 1.02 Å, facing 1 Cl at 2.58 Å (N–H···Cl 145°)", "Cu": "4 Cl (2 at 2.26 and 2 at 2.33 Å) and 2 S at 3.14 Å", "C1": "2 N at 1.32 Å (121° apart) and 1 S at 1.73 Å", "C2, C4 and C5": "2 H at 1.10 Å (106 to 107° apart) and 2 C at 1.52 Å (C–C–C 111 to 113°)", "C3": "2 H at 1.09 Å (110° apart), 1 C at 1.52 Å and 1 S at 1.81 Å (C–C–S 106°)", "S": "2 C at 1.73 and 1.81 Å (104° apart) and 1 Cu at 3.14 Å", "Cl1": "1 Cu at 2.26 Å", "Cl2": "1 H at 2.28 Å (bonded to another atom) and 1 Cu at 2.33 Å"}, "lowest_mixture_of_other_formulas": [{"formula": "NH4Cl", "space_group": "P-43m", "share_of_atoms": 0.533, "formation_energy_eV_per_atom": -0.706, "structure_is_from": "the Materials Project"}, {"formula": "CH4", "space_group": "I-43m", "share_of_atoms": 0.222, "formation_energy_eV_per_atom": -0.258, "structure_is_from": "the Materials Project"}, {"formula": "C", "share_of_atoms": 0.178}, {"formula": "CuS2", "space_group": "Pnnm", "share_of_atoms": 0.067, "formation_energy_eV_per_atom": -0.214, "structure_is_from": "the Materials Project"}], "energy_above_that_mixture_meV_per_atom": 144}, "measured": ["Measured at 293 K: a = 7.740 Å, b = 7.940 Å, c = 9.020 Å, α = 100.70°, β = 94.50° and γ = 115.80° (Viossat et al., Acta Crystallographica C, 1994; COD 2009554). The relaxed volume is 5.3% smaller. In the measured cell, the relaxed fractional coordinates put every atom but H within 0.08 Å of its measured place, and every H within 0.29 Å. A measured place of H is often rough, above all where it was found with X-rays, which hardly see H and put it too near the atom that it is bonded to.", "Measured: volume 10.72 Å³/atom (293 K, diffraction)."], "structure": {"cell": {"a": 7.556, "b": 7.88, "c": 8.728, "alpha": 102.25, "beta": 93.23, "gamma": 114.34}, "sites": [["N", "2i", 0.027, 0.4852, 0.8035], ["N", "2i", 0.3568, 0.6859, 0.8341], ["H", "2i", 0.0559, 0.3964, 0.8602], ["H", "2i", 0.113, 0.5313, 0.2127], ["H", "2i", 0.164, 0.1461, 0.6497], ["H", "2i", 0.2185, 0.0234, 0.4786], ["H", "2i", 0.2911, 0.4387, 0.538], ["H", "2i", 0.3907, 0.0749, 0.8219], ["H", "2i", 0.357, 0.3155, 0.3769], ["H", "2i", 0.3896, 0.6011, 0.8922], ["H", "2i", 0.4218, 0.7399, 0.4347], ["H", "2i", 0.4325, 0.9419, 0.6465], ["H", "2i", 0.4726, 0.8097, 0.8294], ["H", "2i", 0.4873, 0.6156, 0.273], ["Cu", "1a", 0, 0, 0], ["C", "2i", 0.1717, 0.6449, 0.788], ["C", "2i", 0.2785, 0.1096, 0.6016], ["C", "2i", 0.3292, 0.992, 0.6988], ["C", "2i", 0.412, 0.4067, 0.4989], ["C", "2i", 0.4582, 0.2945, 0.6045], ["S", "2i", 0.1006, 0.7867, 0.6959], ["Cl", "2i", 0.218, 0.944, 0.1441], ["Cl", "2i", 0.2433, 0.3044, 0.0069]], "relaxed_in": "r²SCAN+rVV10", "before_relaxation": {"source": "a measured one from the Crystallography Open Database", "space_group": "P-1", "cell": {"a": 7.74, "b": 7.94, "c": 9.02, "alpha": 100.7, "beta": 94.5, "gamma": 115.8}, "sites": [["N", "2i", 0.0316, 0.4879, 0.8078], ["N", "2i", 0.3574, 0.689, 0.8408], ["H", "2i", 0.05, 0.4, 0.859], ["H", "2i", 0.08, 0.52, 0.216], ["H", "2i", 0.18, 0.127, 0.645], ["H", "2i", 0.23, 0.03, 0.498], ["H", "2i", 0.293, 0.428, 0.535], ["H", "2i", 0.37, 0.06, 0.791], ["H", "2i", 0.37, 0.32, 0.398], ["H", "2i", 0.39, 0.63, 0.889], ["H", "2i", 0.43, 0.738, 0.433], ["H", "2i", 0.43, 0.96, 0.666], ["H", "2i", 0.45, 0.79, 0.826], ["H", "2i", 0.49, 0.63, 0.297], ["Cu", "1a", 0, 0, 0], ["C", "2i", 0.177, 0.6468, 0.7917], ["C", "2i", 0.2812, 0.1075, 0.6029], ["C", "2i", 0.3345, 0.9939, 0.7009], ["C", "2i", 0.4112, 0.4055, 0.4998], ["C", "2i", 0.4608, 0.2935, 0.6021], ["S", "2i", 0.1086, 0.7845, 0.6972], ["Cl", "2i", 0.2111, 0.9449, 0.1448], ["Cl", "2i", 0.2441, 0.3048, 0.0091]]}}, "notes_on_the_results": {"notes": ["DFT reaches this structure both by itself and after a learned potential has taken the relaxation's first steps. No distortion of lower symmetry was looked for, except any that an order of spins or orbitals brings, so the crystal may be unstable against one.", "Its volume ends 5% smaller than in the measured structure from which it began. The calculation leaves out thermal and zero-point expansion.", "The strongest bonds, judged by their lengths, form separate C₁₀H₂₄N₄S₂ and CuCl₄ groups, and the shortest contact between those is H–H at 2.14 Å. That joins two of one kind of part, and not parts of different kinds. Between atoms other than H it is Cu–S at 3.14 Å.", "The formation energy is relative to N₂ molecules, H₂ molecules, fcc Cu, graphite, orthorhombic S₈ and Cl₂ molecules."]}, "run_times": {"relaxation_and_ground_state": ["The learned potential PET-MAD, first guess at the structure, which DFT may not use (45 atoms): 43 s on 4 vCPUs (AMD EPYC).", "r²SCAN+rVV10 single point, 17 runs: from 6 s (45 atoms, 18 k-points, light settings) to 22 s (45 atoms, 3×3×3 k-mesh, spin-polarised) on 16 vCPUs (Intel Xeon), summing to 3.5 min.", "r²SCAN+rVV10 relaxation, 5 runs (spin-polarised): from 16 s (45 atoms, 18 k-points, 9 steps) to 68 s (45 atoms, 3×3×3 k-mesh, 13 steps) on 16 vCPUs, summing to 3.8 min.", "r²SCAN+rVV10 single point with band energies, 2 runs (90 atoms, 60 k-points, spin-polarised): 94 s (bands at 52 k-points) and 1.9 min (bands at 84 k-points) on 16 vCPUs (Intel Xeon).", "Together these used 2.9 vCPU-hours."]}}